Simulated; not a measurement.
{"formula": "Ca2Ag3GaSn4", "space_group": "P-4m2", "property": "relaxed structure and formation energy", "method": {"name": "r²SCAN", "program": "dft", "known_error": "On alloys and other crystals with few anions or none in our tests, it missed measured formation enthalpies by 0.05 eV per atom and volumes by 1.5% on average. Its competing phases and elements may have used any of our builds. Put on one zero, their energies agreed within 0.13 meV per atom in nine of ten, but about one magnetic run in fifty ended in another state."}, "notes": ["A learned potential took the relaxation's first steps, and DFT finished it. No distortion of lower symmetry was looked for, except any that an order of spins or orbitals brings, so the crystal may be unstable against one.", "The values with spin–orbit coupling rest on a further run, with no atom moved. All the others leave it out.", "The hull is built from a list of measured and predicted phases of these elements, in the same method. Most of those were relaxed by a learned potential and then loosely by DFT, which in a few left the potential's cell as it was.", "In our tests the cohesive energies of 22 transition metals missed by 0.4 eV per atom on average, and a compound carries its elements' errors in proportion.", "The states at the Fermi level are averaged over about 0.1 eV.", "A label such as Ag1 counts that element's sites, in the structure's order.", "The formation energy is relative to fcc Ca, fcc Ag, α-Ga and grey Sn.", "Our list of phases has no other structure of this formula, so none was compared.", "r²SCAN puts grey tin, the reference for Sn, about 0.1 eV per atom too far below white tin, the metal (against the real difference in Mehl et al., arXiv:2010.07168). So a metal's formation energy can be about 0.1 eV too high for each Sn atom, as our fit to measured intermetallics also finds, with a wide scatter. That changes its energy above the hull only where elemental Sn is a competing phase."], "values": {"formation_energy_eV_per_atom": -0.302, "energy_above_hull_meV_per_atom": 48, "cohesive_energy_eV_per_atom": 3.17, "band_gap_eV": 0.0, "states_at_fermi_level_per_eV_per_atom": 0.22, "unenhanced_sommerfeld_coefficient_mJ_per_K2_per_mol_of_atoms": 0.53, "density_g_per_cm3": 6.5, "volume_Å3_per_atom": 24.22, "magnetic_order": "none", "formation_energy_with_spin_orbit_eV_per_atom": -0.302, "band_gap_with_spin_orbit_eV": 0.0, "states_at_fermi_level_with_spin_orbit_per_eV_per_atom": 0.22, "dimensions_of_bonding": 3, "is_polar": false, "nearest_neighbours_Å": {"Ag–Sn": 2.66, "Ga–Sn": 2.79, "Ca–Ag": 3.4}, "neighbours": {"Ca": "6 Ag (4 at 3.40 and 2 at 3.78 Å), 8 Sn (4 at 3.43 and 4 at 3.79 Å) and 2 Ga at 3.78 Å", "Ag1": "4 Sn at 2.79 Å, 4 Ga at 3.15 Å and 4 Ca at 3.78 Å", "Ag2": "5 Sn (1 at 2.66 and 4 at 2.85 Å) and 4 Ca at 3.40 Å", "Ga": "4 Sn at 2.79 Å, 4 Ag at 3.15 Å and 4 Ca at 3.78 Å", "Sn1 and Sn2": "4 Ag at 2.85 Å, 4 Sn at 3.15 Å and 4 Ca at 3.79 Å [distorted cuboctahedron]", "Sn3": "3 Ag (1 at 2.66 and 2 at 2.79 Å), 2 Ga at 2.79 Å and 4 Ca at 3.43 Å"}, "lowest_mixture_of_other_formulas": [{"formula": "CaAgSn", "space_group": "P-6m2", "share_of_atoms": 0.487, "formation_energy_eV_per_atom": -0.564, "structure_is_by_analogy": true}, {"formula": "Sn", "share_of_atoms": 0.237}, {"formula": "Ca3Ag3Ga8", "space_group": "Immm", "share_of_atoms": 0.175, "formation_energy_eV_per_atom": -0.429, "structure_is_from": "OQMD"}, {"formula": "Ag", "share_of_atoms": 0.1}], "energy_above_that_mixture_meV_per_atom": 48}, "structure": {"cell": {"a": 4.451, "c": 12.228}, "sites": [["Ca", "2g", 0, 0.5, 0.2494], ["Ag", "1a", 0, 0, 0], ["Ag", "2g", 0, 0.5, 0.6456], ["Ga", "1b", 0.5, 0.5, 0], ["Sn", "1c", 0.5, 0.5, 0.5], ["Sn", "1d", 0, 0, 0.5], ["Sn", "2g", 0, 0.5, 0.863]], "relaxed_in": "r²SCAN", "before_relaxation": {"source": "a calculated one from the Alexandria database", "space_group": "P-4m2", "cell": {"a": 4.473, "c": 12.432}, "sites": [["Ca", "2g", 0, 0.5, 0.2499], ["Ag", "1a", 0, 0, 0], ["Ag", "2g", 0, 0.5, 0.6466], ["Ga", "1b", 0.5, 0.5, 0], ["Sn", "1c", 0.5, 0.5, 0.5], ["Sn", "1d", 0, 0, 0.5], ["Sn", "2g", 0, 0.5, 0.8622]]}}, "notes_on_the_results": {"notes": ["No lower state came from starting with parallel spins."]}, "run_times": {"relaxation_and_ground_state": ["The learned potential PET-MAD, first guess at the structure, which DFT may not use (10 atoms): 11 s on 4 vCPUs (AMD EPYC).", "r²SCAN single point, 5 runs (10 atoms): from 13 s (128 k-points, light settings) to 31 s (384 k-points) on 4 vCPUs (AMD EPYC), summing to 99 s.", "r²SCAN relaxation (10 atoms, 144 k-points, 6 steps): 26 s on 4 vCPUs (AMD EPYC).", "r²SCAN single point with band energies (10 atoms, 196 k-points, bands at 111 k-points): 18 s on 16 vCPUs (AMD EPYC).", "r²SCAN single point with density of states (10 atoms, 147 k-points, 1,176-point k-mesh for the density of states): 15 s on 16 vCPUs (AMD EPYC).", "r²SCAN+SOC single point with density of states (10 atoms, 147 k-points, 1,176-point k-mesh for the density of states): 48 s on 16 vCPUs (AMD EPYC).", "Together these used 31 vCPU-minutes."]}}